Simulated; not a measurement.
{"formula": "Y4Bi2AsP", "space_group": "P2/m", "property": "orbital make-up of the electronic states", "method": {"name": "r²SCAN+rVV10, with Löwdin's projections of the states", "program": "our DFT code", "known_error": "In our tests on 61 crystals, our DFT code and VASP agreed within 0.05 eV on a centre and 1 point on a share nine times in ten, but another choice of orbitals often changes a share by 10 to 60% of itself, and typically moves a centre by 0.1 eV, or by 0.3 for an early metal's d and 0.7 for a metal's p."}, "notes": ["Our DFT code projects the states on free atoms' orbitals, made orthogonal by Löwdin's method, and our own script averages over energy, so counts and shares are approximate.", "A shell's centre is the mean energy of the middle 80% of its filled states, over all its element's atoms, and its marks are the means around their 10% and 90% points. Its count includes its share of the bonds, so a formally empty shell has one too.", "Energies are from the Fermi level, and states are counted down to −17 eV. A shell may have gaps between its marks, so its centre is a mean and needn't be a level. Weight in a distant band can pull a mark far out, and the centre too.", "Densities of states are of both spins, and are converged to about 5%, except beside narrow peaks and in dips. Those at the Fermi level are averaged over about 0.1 eV, so beside a steep edge they take in its tail.", "The rest of the states lies in shells that aren't named, such as most elements' outer s, or in no orbital, as between the atoms. Most metals' empty p shells aren't projected on, so their neighbours' counts and shares take in part of that weight.", "The d shell of Y is wide enough to take in part of the neighbours' states, so its weight in the filled states and at the Fermi level can be too high.", "These states are calculated without spin–orbit coupling, which would split Bi 6p."], "values": {"filled_shells": {"Y 4d": {"electrons_per_atom": 2.0, "centre_eV": null, "lower_mark_eV": null, "upper_mark_eV": -0.9}, "Bi 6s": {"electrons_per_atom": 1.6, "centre_eV": -10.65, "lower_mark_eV": -11.2, "upper_mark_eV": -9.9}, "Bi 6p": {"electrons_per_atom": 3.8, "centre_eV": -2.06, "lower_mark_eV": -3.6, "upper_mark_eV": -0.8}, "As 4s": {"electrons_per_atom": 1.5, "centre_eV": -10.76, "lower_mark_eV": -11.1, "upper_mark_eV": -10.2}, "As 4p": {"electrons_per_atom": 4.0, "centre_eV": -2.74, "lower_mark_eV": -3.9, "upper_mark_eV": -1.6}, "P 3p": {"electrons_per_atom": 4.0, "centre_eV": -2.81, "lower_mark_eV": -3.9, "upper_mark_eV": -1.8}}, "states_at_the_fermi_level_per_eV_per_atom": 0.14, "mean_states_per_eV_per_atom_in_ranges_from_the_fermi_level": {"−1.5 to 0 eV": 0.4, "−0.3 to 0 eV": 0.14, "0 to 0.3 eV": 0.14, "0 to 1.5 eV": 0.3}, "shares_at_the_fermi_level_percent": {"Y 4d": 59, "Bi 6p": 28, "As 4p": 6, "P 3p": 5, "the rest": 3}, "states_at_the_fermi_level_per_eV_per_atom_of_its_element": {"Y 4d": 0.17, "Bi 6s": 0.001, "Bi 6p": 0.16, "As 4s": 0.001, "As 4p": 0.064, "P 3p": 0.057}}, "structure": {"cell": {"a": 7.303, "b": 4.217, "c": 7.444, "beta": 109.07}, "sites": [["Y", "2m", 0.245, 0, 0.7256], ["Y", "2n", 0.2619, 0.5, 0.2762], ["Bi", "1a", 0, 0, 0], ["Bi", "1e", 0.5, 0.5, 0], ["As", "1f", 0, 0.5, 0.5], ["P", "1g", 0.5, 0, 0.5]], "relaxed_in": "r²SCAN+rVV10", "starting_structure": "a calculated one from the Alexandria database"}, "ground_state": {"method": "r²SCAN+rVV10", "program": "our DFT code", "energy_above_hull_meV_per_atom": 41, "magnetic_order": "none"}, "notes_on_the_results": {"notes": ["Part of Y 4d lies far down, among the s bands, which pull its lower mark down to −8.6 eV, and can pull its centre too, which comes out at −2.72 eV, so neither is given as a value.", "Within 1.5 eV of the Fermi level the density of states, per eV and atom and averaged over about 0.1 eV, is highest (0.66) at the lower end of that range. Within 1.5 eV of the Fermi level it is lowest (0.13) at −0.05 eV."]}, "run_times": {"this_property": ["Our DFT code, r²SCAN+rVV10 single point with density of states (8 atoms, 225 k-points, 1,600-point k-mesh for the density of states): 42 s on 16 vCPUs (AMD EPYC)."]}}